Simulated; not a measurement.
{"formula": "Na3Ni2SnO6", "space_group": "P-1", "property": "band gap", "method": {"name": "HSE06, without phonons or spin–orbit coupling, but for the values that name the coupling", "program": "dft", "known_error": "In our tests on 44 magnetic insulators of 3d metals, HSE06 missed the measured gap, mostly an edge of absorption, by 0.7 eV on average, and was usually too wide."}, "notes": ["The least direct gap is taken within one spin.", "HSE06's band edges were sought on its k-mesh, at points where the ground state's bands lie at or near their edges, and where its own levels pointed to a narrower gap. So a place that symmetry doesn't fix is usually taken from those bands, and is only rough.", "That is with the moments along c, and is only an estimate, since a magnet's band edges may be other states in the two methods.", "Coordinates of k are in the reciprocal axes of the conventional cell.", "The remaining notes are on the crystal's structure and ground state.", "r²SCAN+U can choose the wrong magnetic order, or give one to a crystal that really has none."], "caution": "The crystal's structure or ground state is in some doubt; see the notes after the results.", "values": {"band_gap_eV": 2.05, "gap_type": "indirect", "valence_top_at": "Γ", "conduction_bottom_at": "near k = (0.29, 0.29, −0.1)", "least_direct_gap_eV": 2.11, "least_direct_gap_at": "near k = (0.21, 0.37, 0.04)", "band_gap_with_spin_orbit_eV": 2.05, "sizes_of_the_largest_moments_within_atomic_spheres_μB": {"Ni": 1.7, "O": 0.13}}, "structure": {"cell": {"a": 5.248, "b": 5.25, "c": 10.818, "alpha": 80.02, "beta": 85.78, "gamma": 61.43}, "sites": [["Na", "1a", 0, 0, 0], ["Na", "1g", 0, 0.5, 0.5], ["Na", "2i", 0.3457, 0.3285, 0.9983], ["Na", "2i", 0.3481, 0.8245, 0.5003], ["Ni", "2i", 0.3312, 0.5824, 0.2498], ["Ni", "2i", 0.3324, 0.0824, 0.7498], ["Sn", "2i", 0.0039, 0.2543, 0.2495], ["O", "2i", 0.0033, 0.6144, 0.1412], ["O", "2i", 0.0217, 0.1106, 0.651], ["O", "2i", 0.3264, 0.2169, 0.3574], ["O", "2i", 0.3279, 0.7377, 0.849], ["O", "2i", 0.33, 0.435, 0.6518], ["O", "2i", 0.3501, 0.9529, 0.1521]], "relaxed_in": "r²SCAN+U (U = 2.4 eV on Ni)", "starting_structure": "a calculated one from the Alexandria database"}, "ground_state": {"method": "r²SCAN+U", "program": "dft", "energy_above_hull_meV_per_atom": 11, "band_gap_eV": 0.61, "band_gap_with_spin_orbit_eV": 0.61, "magnetic_order": "ferromagnetic", "kind_of_order_is_decided_in_this_method": false}, "notes_on_the_results": {"notes": ["Both edges belong to the majority spin.", "Spin–orbit coupling doesn't change the gap in r²SCAN+U on this structure, and so is taken not to change HSE06's.", "The remaining notes are on the crystal's structure and ground state.", "The crystal's relaxation began in space group C2/m with 12 atoms in the primitive cell, and didn't keep that symmetry.", "The magnetic order is undecided, since the lowest states are too close to rank with confidence."]}, "run_times": {"this_property": ["HSE06 single point with band energies (24 atoms, 32 k-points, bands at 12 k-points, spin-polarised): 2.3 min on 16 vCPUs (Intel Xeon)."]}}